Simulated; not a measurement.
{"formula": "PdGeO4", "space_group": "C2/m", "property": "point defect", "of": {"defect": "interstitial Ge"}, "method": {"name": "HSE06 supercell at one k-point, with the atoms held where r²SCAN+rVV10 left them after a search in PBEsol, and corrected for its size", "program": "VASP 6.6.1, with our DFT code for the band gap and the permittivities, and pydefect 0.10.1 for the correction"}, "notes": ["Charges from +4 to 0 were calculated, in a supercell of 72 atoms whose images lie 9.9 Å apart. There, at one mean-value k-point, away from Γ, VASP relaxed 20 defect structures with PBEsol, and then, with r²SCAN+rVV10, the best at each charge that the defect held. A relaxation stops, often at its first step in the second functional, once it is predicted to gain under 4 meV more in the first or 8 meV in the second, and that gain is counted. One that runs out of steps may have up to 50 meV left. The size correction (after Kumagai and Oba) uses a static permittivity of 3.7 to 14.9 by axis.", "Each charge's spin was chosen at a k-point that splits degenerate levels, and in PBEsol unless another came close there, so a higher one may be the true one. Only its likeliest places were calculated, so a lower one may have been missed. Only the nearest neighbours are listed, so longer bonds may be left out.", "In such a compound of Pd, HSE06's gap may be too wide as well as too narrow, and the levels' depths err with it.", "The remaining notes are on the crystal's structure and ground state.", "In our tests on compounds of Rh, Ir, Pd, Pt or Au with oxygen or a halogen, the gap in r²SCAN+rVV10 was typically 30 to 50% narrower than HSE06's, which may itself be too wide."], "caution": "Some of these results are doubtful; see the notes after them.", "values": {"host_band_gap_eV": 3.11, "stable_charges": null, "transition_levels": [{"charges": "+4/+3", "above_valence_band_eV": 1.72, "below_conduction_band_eV": 1.39}, {"charges": "+3/+2", "above_valence_band_eV": null, "below_conduction_band_eV": null}, {"charges": "+2/+1", "above_valence_band_eV": null, "below_conduction_band_eV": null}, {"charges": "+1/0", "above_valence_band_eV": null, "below_conduction_band_eV": null}]}, "structure": {"cell": {"a": 8.943, "b": 2.937, "c": 5.132, "beta": 101}, "sites": [["Pd", "2a", 0, 0, 0], ["Ge", "2d", 0, 0.5, 0.5], ["O", "4i", 0.1097, 0, 0.3792], ["O", "4i", 0.3891, 0, 0.1441]], "relaxed_in": "r²SCAN+rVV10", "starting_structure": "a calculated one from the Alexandria database"}, "ground_state": {"method": "r²SCAN+rVV10", "program": "our DFT code", "energy_above_hull_meV_per_atom": 95, "magnetic_order": "none"}, "notes_on_the_results": {"notes": ["VASP then ran HSE06 on two of the defect's structures and on the perfect cell, with the atoms held. Those are the states that were stable in r²SCAN or might become so, and the hybrid hasn't tested any other charge. The valence-band top is the perfect cell's highest level, moved by r²SCAN's step from its k-point to the true top, and the gap of 3.1 eV is HSE06's by our DFT code.", "As the Fermi level rises through the gap, the defect's charge seems to go from +4 to +3, then +2, then +1, then 0. (+4/+3) lies 1.72 eV above the valence-band top and 1.39 eV below the conduction-band bottom. (+3/+2) isn't settled: at a charge of +2, a further electron may well be held like the one before it, but this method can't show by how much. (+2/+1) isn't settled: at a charge of +2, a further electron may well be held like the one before it, but this method can't show by how much. (+1/0) isn't settled: at a charge of +1, a further electron may well be held like the one before it, but this method can't show by how much. It isn't known whether the defect can turn negative.", "Counting from the valence-band top, the study from r²SCAN+rVV10's energies, in the same gap, has (+4/+3) at 1.27 eV; (+3/+2) not settled; (+2/+1) not settled; (+1/0) not settled. That study's energy at a charge of +3 isn't plain r²SCAN's, whose self-interaction tends to spread a carrier. The trapped electron's energy is taken from its orbital, as calculated in the same structure without that carrier. Not all of that study's levels are settled.", "At a charge of +3, with one unpaired electron and 59% of the atoms' spin on one Pd, it has 4 O at 1.75 to 1.81 Å, and one Ge atom has moved 1.6 Å away from it. At a charge of +4, it has 4 O at 1.79 Å, and one Ge atom has moved 1.6 Å away from it.", "With self-interaction taken out, the study in r²SCAN traps an electron 1.84 eV from the conduction-band bottom, at a charge of +3. Methods can differ by half an eV or more on such a carrier, even on one structure."], "on_the_method": {"known_error": "This sort of defect wasn't checked systematically, but donors' levels deeper than 0.1 eV were 0.3 eV from measured ones on average, and anion vacancies' 0.5 eV."}}, "run_times": {"this_property": ["Our DFT code, r²SCAN single point, 2 runs (6 atoms): 5 s (128 k-points) and 9 s (648 k-points) on 4 vCPUs (AMD EPYC).", "Our DFT code, r²SCAN single point with band energies, 3 runs (6 atoms, 128 k-points): from 6 s (bands at 45 k-points) to 8 s (bands at 235 k-points) on 4 vCPUs (AMD EPYC), summing to 20 s.", "Our DFT code, HSE06 single point with band energies (6 atoms, 128 k-points, bands at 4 k-points): 43 s on 16 vCPUs (AMD EPYC).", "Our DFT code, r²SCAN single point with band energies (6 atoms, 288 k-points, bands at 4 k-points): 7 s on 4 vCPUs (AMD EPYC).", "Our DFT code, r²SCAN DFPT Γ-point phonons, permittivity and Born charges with their ground state (6 atoms, 240 k-points, further k-points of its own for the field's response): 17 s on 16 vCPUs (AMD EPYC).", "pydefect, finite-size charge corrections, 25 runs: 2 to 4 s each on 4 vCPUs, summing to 64 s.", "Its runs, timed or not, include those on the perfect crystal, and the semilocal search for the defect's structures."]}}